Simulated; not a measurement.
{"formula": "AcOF", "space_group": "R-3m", "property": "spin–orbit splittings at the band edges", "method": {"name": "r²SCAN with spin–orbit coupling", "program": "dft", "known_error": "In our tests on 11 semiconductors with no atom heavier than tellurium, r²SCAN's split-off energies were typically 5% under the measured ones (in Carrier and Wei, arXiv:cond-mat/0403409), while its gaps are usually too narrow, and its spin splittings have had only one test against measurement (Sakano et al., arXiv:1205.3005)."}, "notes": ["The bands, and so the gap, were made self-consistent with spin–orbit coupling, with no atom moved.", "The crystal has an inversion, which with time reversal keeps every level twofold, so no band's spins are split.", "Coordinates of k are in the reciprocal axes of the conventional cell.", "The remaining notes are on the crystal's structure and ground state.", "The gap in r²SCAN is typically 20 to 30% too narrow, by our tests."], "values": {"r²SCAN_gap_without_the_coupling_eV": 4.38, "r²SCAN_gap_with_the_coupling_eV": 4.32, "valence_top_at": "near k = (0.33, 0.33, 0.48)", "conduction_bottom_at": "Γ", "valence_spin_splitting_meV": 0, "valence_spin_splitting_coefficient_α_eV_Å": 0, "conduction_spin_splitting_meV": 0, "conduction_spin_splitting_coefficient_α_eV_Å": 0}, "structure": {"cell": {"a": 4.198, "c": 20.951}, "sites": [["Ac", "6c", 0, 0, 0.2423], ["O", "6c", 0, 0, 0.1229], ["F", "6c", 0, 0, 0.3707]], "relaxed_in": "r²SCAN", "starting_structure": "a calculated one from the Open Quantum Materials Database"}, "ground_state": {"method": "r²SCAN", "program": "dft", "energy_above_hull_meV_per_atom": 0, "magnetic_order": "none"}, "notes_on_the_results": {"notes": ["Without the coupling, neither edge is a threefold level that lies clear of the other bands, so no split-off energy is given."]}, "run_times": {"this_property": ["r²SCAN+SOC single point with band energies (6 atoms, 108 k-points, with a search for the band edges over many further k-points): 37 s on 16 vCPUs (Intel Xeon)."]}}